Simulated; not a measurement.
{"formula": "SrZnPu2N4", "space_group": "Cmcm", "property": "relaxed structure and formation energy", "method": {"name": "r²SCAN", "program": "dft", "known_error": "On compounds of Pa to Cm in our tests, with or without rVV10, it missed over 50 measured formation enthalpies by 0.07 to 0.08 eV per atom and 147 volumes by 2.2% on average."}, "notes": ["A learned potential took the relaxation's first steps, and DFT finished it. No distortion of lower symmetry was looked for, except any that an order of spins or orbitals brings, so the crystal may be unstable against one.", "In our tests the cohesive energies of Th to Cm missed by up to 1 eV per atom.", "The density takes Pu's mass number as 244.", "A label such as N1 counts that element's sites, in the structure's order.", "A partly filled 5f shell has several states in r²SCAN, and a calculation can end in one that is up to 0.1 eV per atom above the lowest, with another gap and another ranking of the magnetic orders.", "The moments on plutonium are the spins alone, without the orbital moment, which opposes the spin and is usually as large or larger. The real moments on plutonium, and their order, may be quite different, or they may vanish.", "Plutonium has no stable isotope, so this crystal is radioactive.", "r²SCAN can choose the wrong magnetic order, or give one to a crystal that really has none."], "values": {"formation_energy_eV_per_atom": -1.169, "cohesive_energy_eV_per_atom": 4.78, "band_gap_eV": 0.3, "gap_is_direct": false, "least_direct_gap_eV": 0.34, "density_g_per_cm3": 9.63, "volume_Å3_per_atom": 15.03, "magnetic_order": "ferromagnetic", "kind_of_order_is_decided_in_this_method": true, "net_moment_μB_per_formula_unit": 8.0, "dimensions_of_bonding": 3, "is_polar": false, "nearest_neighbours_Å": {"Zn–N": 1.98, "Pu–N": 2.28, "Sr–N": 2.66}, "neighbours": {"Sr": "8 N (2 at 2.66, 4 at 2.97 and 2 at 3.14 Å) and 1 Zn at 3.10 Å", "Zn": "4 N (2 at 1.98 and 2 at 2.09 Å) and 4 Pu at 2.93 Å [ZnN₄ tetrahedron, angles 106 to 117°]", "Pu": "6 N at 2.28 to 2.42 Å, 2 Zn at 2.93 Å and 5 Pu (1 at 3.30, 2 at 3.51 and 2 at 3.54 Å) [PuN₆ octahedron, angles 82 to 99°]", "N1": "4 Pu at 2.42 Å and 2 Sr at 3.14 Å", "N2": "2 Zn at 2.09 Å (115° apart), 2 Pu at 2.40 Å and 2 Sr at 2.66 Å", "N3": "1 Zn at 1.98 Å, 3 Pu (1 at 2.28 and 2 at 2.37 Å) and 2 Sr at 2.97 Å"}, "shortest_distances_of_other_pairs_Å": {"Sr–Sr": 3.54, "Zn–Zn": 3.54, "Sr–Pu": 3.89}}, "structure": {"cell": {"a": 3.536, "b": 11.629, "c": 11.694}, "sites": [["Sr", "4c", 0, 0.0994, 0.25], ["Zn", "4c", 0, 0.8325, 0.25], ["Pu", "8f", 0, 0.3688, 0.0534], ["N", "4a", 0, 0, 0], ["N", "4c", 0, 0.4289, 0.25], ["N", "8f", 0, 0.2559, 0.6058]], "relaxed_in": "r²SCAN", "before_relaxation": {"source": "a calculated one from the Alexandria database", "space_group": "Cmcm", "cell": {"a": 3.53, "b": 11.631, "c": 11.622}, "sites": [["Sr", "4c", 0, 0.0986, 0.25], ["Zn", "4c", 0, 0.8312, 0.25], ["Pu", "8f", 0, 0.3698, 0.0529], ["N", "4a", 0, 0, 0], ["N", "4c", 0, 0.4284, 0.25], ["N", "8f", 0, 0.2573, 0.6033]]}}, "notes_on_the_results": {"notes": ["Through its 8 N, Sr shares faces with 2 Sr, edges with 3 Zn and 10 Pu, and corners with 2 Sr, 2 Zn and 4 Pu. Through its 4 N, Zn shares edges with 3 Sr and 4 Pu, and corners with 2 Sr, 2 Zn (Zn–N–Zn 115°) and 2 Pu. Through its 6 N, Pu shares edges with 5 Sr, 2 Zn and 5 Pu, and corners with 2 Sr, 1 Zn and 3 Pu (Pu–N–Pu 146 to 180°).", "The formation energy is relative to fcc Sr (ferromagnetic in r²SCAN, unlike the real metal; the moments lower that metal by about 8 meV per Sr atom), hcp Zn, distorted δ-Pu (not its usual form, antiferromagnetic in r²SCAN, unlike the real metal) and N₂ molecules.", "No energy above the hull was calculated in this method.", "An order of the f orbitals shifts atoms by up to 0.04 Å, which is averaged out in the structure that is given. Before that averaging, Pu has 6 N at 2.28 to 2.46 Å.", "The band gap is indirect, from the zone-boundary point k = (0, 1, 0) to the zone-boundary point k = (0.5, 0.5, 0.5). Both edges of the gap belong to the majority spin. The least direct gap within one spin lies at the zone-boundary point k = (0, 1, 0). r²SCAN puts the filled 5f levels of plutonium too high and the empty ones too low, so the real gap may be much wider than r²SCAN's. Spin–orbit coupling, which is left out, splits the 5f bands of plutonium, and may change the band gap markedly. Here k is in the reciprocal axes of the conventional cell.", "The f electrons can settle in several states here, and a plain start needn't reach the lowest. So after a first relaxation and search of the magnetic orders, the DFT code searched for it, on coarse settings and with no symmetry imposed. The r²SCAN structure and order were then found again, starting from that search's orbitals, which may have less symmetry than the structure that is given. A lower state may still exist, as in a larger cell. Each search of the orbitals was also tried with a negligible U, of 10⁻⁶ eV, which can change where it ends. The crystal isn't compared with competing phases, since their orbitals weren't searched in that way. The ground state wasn't run with spin–orbit coupling, since such a run can't be started from chosen orbitals here."]}, "run_times": {"relaxation_and_ground_state": ["The learned potential PET-OMat, first guess at the structure, which DFT may not use (16 atoms): 9 s on 4 vCPUs (AMD EPYC).", "r²SCAN single point, 18 runs (spin-polarised): from 75 s (16 atoms, 48 k-points) to 19 min (32 atoms, 48 k-points, light settings) on 4 vCPUs (Intel Xeon), summing to 2.0 h.", "r²SCAN single point, 15 runs (spin-polarised): from 40 s (32 atoms, 90 k-points, light settings) to 2.6 min (16 atoms, 450 k-points) on 16 vCPUs, summing to 21 min.", "r²SCAN single point (16 atoms, 80 k-points, spin-polarised): 4.4 min on 8 vCPUs (Intel Xeon).", "r²SCAN relaxation, 2 runs (16 atoms, 192 k-points, spin-polarised): 4.1 min (8 steps) and 4.6 min (4 steps) on 16 vCPUs.", "r²SCAN relaxation, 2 runs (16 atoms, spin-polarised): 12 min (192 k-points, 2 steps) and 27 min (80 k-points, 11 steps) on 4 vCPUs (Intel Xeon).", "r²SCAN search for the lowest filling of the orbitals, 2 runs (16 atoms, 12 k-points, spin-polarised, light settings): 90 s to 2.1 min each on 8 vCPUs (Intel Xeon).", "r²SCAN search for the lowest filling of the orbitals, 4 runs (16 atoms, 12 k-points, spin-polarised, light settings): 74 s to 3.1 min each on 4 vCPUs (Intel Xeon), summing to 8.8 min.", "r²SCAN single point with band energies, 2 runs (16 atoms, 192 k-points, spin-polarised): 13 min (bands at 118 k-points) and 15 min (bands at 34 k-points) on 4 vCPUs (Intel Xeon).", "Together these used 22 vCPU-hours."]}}